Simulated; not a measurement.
{"formula": "SrLaPt2Zn2", "space_group": "P-3m1", "property": "plasma frequency and Fermi velocity", "method": {"name": "r²SCAN", "program": "The DFT code and BoltzTraP2 26.3.1", "known_error": "In our tests on 28 metals, its plasma frequencies missed the measured ones by 13% in the median and were mostly too high, most of all in the magnets Fe and FeSn, at 1.7 and 2.6 times the measured."}, "notes": ["BoltzTraP2 interpolated the bands from 1255 irreducible k-points. The sums over the Fermi surface are at 300 K, without spin–orbit coupling. The plasma frequency is Drude's, unscreened. All electrons are taken to have one mean free path λ, which isn't calculated. Correlations that make electrons heavier are left out."], "structure": {"cell": {"a": 4.416, "c": 8.189}, "sites": [["Sr", "1a", 0, 0, 0], ["La", "1b", 0, 0, 0.5], ["Pt", "2d", "1/3", "2/3", 0.2736], ["Zn", "2d", "1/3", "2/3", 0.7441]], "relaxed_in": "r²SCAN", "starting_structure": "a calculated one from the Alexandria database"}, "values": {"plasma_frequency_eV": 4.25, "rms_fermi_velocity_1e5_m_per_s": 4.55, "resistivity_times_mean_free_path_1e-16_ohm_m2": 14.5, "lowest_plasma_frequency_eV": 3.41, "highest_plasma_frequency_eV": 4.61, "resistivity_times_mean_free_path_along_best_axis_1e-16_ohm_m2": 13.1, "resistivity_times_mean_free_path_along_worst_axis_1e-16_ohm_m2": 18.5}, "ground_state": {"method": "r²SCAN", "program": "dft", "energy_above_hull_meV_per_atom": 7, "magnetic_order": "none"}, "notes_on_the_results": {"notes": ["The plasma frequency is 4.61 eV in the ab plane and 3.41 along c, with a root mean square of 4.25. On their own k-mesh, these sums have 0.77 states per eV and atom at the Fermi level.", "The resistivity times λ is 13.1 × 10⁻¹⁶ Ω m² in the ab plane and 18.5 along c, with a harmonic mean of 14.5."]}, "run_times": {"this_property": ["r²SCAN single point with band energies, 2 runs (6 atoms, 375 k-points): 13 s (bands at 76 k-points) and 17 s (bands at 192 k-points) on 4 vCPUs (AMD EPYC).", "r²SCAN single point with band energies, 5 runs (6 atoms, 375 k-points): from 9 s (bands at 320 k-points) to 20 s (bands at 1,255 k-points) on 16 vCPUs (AMD EPYC), summing to 57 s.", "BoltzTraP2, band interpolation and Boltzmann transport, 4 runs (6 atoms, 5 bands): from 8 s (76 irreducible k-points) to 14 s (1,255 irreducible k-points) on 4 vCPUs (AMD EPYC), summing to 38 s.", "Together these used 20 vCPU-minutes."]}}